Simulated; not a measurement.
{"material": "TiGa₃ on AlGaN₂(000-1)", "family": "contacts to nitride semiconductors", "design": {"semiconductor": "AlGaN2", "face": "(000-1)", "contact": "TiGa3"}, "name": "TiGa₃ on AlGaN₂(000-1)", "semiconductor": "AlGaN2", "semiconductor_face": "(000-1)", "contact": "TiGa3", "contact_structure": "relaxed from COD 1533859", "contact_space_group": "I4/mmm", "spin": "none, so any magnetic order is left out", "terminating_element": null, "segregated_element": null, "method": "Periodic cells of alternating semiconductor and contact, each with two interfaces and its own orientation of the contact, which takes the strain. The learned potential PET-MAD chose each cell's endings and arrangement. Our DFT code then relaxed all but the semiconductor's middle in r²SCAN (PAW, 480 eV). A barrier joins r²SCAN's Fermi level to the bulk's HSE06 band edges through the electrostatic potential in that middle, with spin–orbit coupling in the valence edge. It is the named face's, and the interface energy is the mean of that face's and the opposite one's. The interface energy is against the bulk semiconductor and the strained contact, whose strain energy is the learned potential's, at the chemical potentials given, which are in the middle of any range that is left free, and against the pure element for any added atoms. That with no reservoir has each cell at the potentials that favour it least, of those that the two crystals allow with the difference between the two mixed elements held as given. A relaxation has settled once its forces are under 0.12 eV/Å and the next step promises under 0.03 eV, or once they are under 0.35 eV/Å and two steps have gained under 0.03 eV.", "check_against_measurements": {"summary": "This method failed its comparison with measurements on such contacts. Against published electron barriers of 13 contacts on GaN and AlN, it was 1.16 eV off (root mean square), though studies of n-type and p-type layers differ by more than that among themselves. Within one study, the difference between two contacts was 1.00 eV off, which is worse than the 0.42 eV of predicting none. AlGaN₂, BN, most compounds and interface energies are unchecked. That comparison came before the search was made to favour stoichiometric faces, and a rerun of most of its cases was still worse than predicting none. The calculated gaps of GaN and AlN are 3.15 and 5.61 eV, against a measured 3.43 (Liu et al., MRS Proceedings) and 6.02 (Physical Review B 82, 075208, 2010). So these values are this method's, and aren't known to be a real contact's.", "properties": {}}, "notes": ["with one cell, the barrier is that of the arrangement found, and another search could give a different one", "across this face the ordered alloy is a stack of pure planes, and each face is tried with only three of its four endings, so which parent compound's layer the contact meets, and a surplus of up to a plane, needn't be a preference", "on this polar face the barrier is rough, as the potential's slope in the semiconductor's middle is followed in a straight line to the face", "every interface is clean and at 0 K; the search lets the outer 3 to 4 Å of each crystal mix, which for a reactive metal can take up most or all of the contact, as that may be only 11 Å thick", "the search is short and can miss the lowest arrangement, and the barriers have no image lowering or band bending", "the k-mesh is shifted to leave out the zone's centre, so states at a band's very edge aren't sampled; a negative barrier means that the Fermi level lies in the band, and its size is rough", "VASP supplied the band edges' small steps from the k-mesh to the true extrema, and the spin–orbit shift", "the two mixed elements' chemical potentials differ as the energies of formation of AlN and GaN do, or as nearly as the contact allows", "in choosing the cells, any more or less N than a stoichiometric face has was priced at whichever end of the semiconductor's range of chemical potentials favours it least", "AlGaN₂ is an ordered crystal, which stands for the alloy with equal parts", "the search could add or remove outer atoms, so the element that meets the contact needn't be the one that usually ends this face"], "electron_barrier_eV": 1.14, "hole_barrier_eV": 3.04, "hse06_band_gap_eV": 4.18, "interface_energy_J_per_m2": 0.58, "interface_energy_with_no_reservoir_J_per_m2": 0.93, "values_are": "means over the cells", "cells_without_a_result": 0, "barrier_standard_error_eV": 0.27, "barrier_standard_error_is": "from the 0.27 eV by which such a contact's cells usually scatter", "chemical_potentials_against_the_elements_eV": {"Al": -2.22, "Ga": -0.27, "N": -1.02, "Ti": -0.8}, "cells": [{"contact_face": "(001)", "contact_strains_percent": [2.4, -1.4], "area_angstrom2": 42.8, "formula": "Al20Ga54N45Ti12", "electron_barrier_eV": 1.14, "hole_barrier_eV": 3.04, "interface_energy_J_per_m2": 0.58, "rough_electron_barrier_at_the_opposite_face_eV": 1.24, "k_mesh": [6, 4, 1], "largest_force_eV_per_angstrom": 0.076, "relaxation_settled": true, "thickest_mixed_layer_angstrom": 0.0, "contact_atoms": 46, "contact_atoms_over_3.6_angstrom_from_the_semiconductors": 30, "structure_from_the_learned_potential": {"lattice_angstrom": [[4.718, 2.724, 0.0], [-6.291, 5.448, 0.0], [-0.628, 3.345, 38.359]], "species": ["Ga", "Ga", "Ga", "Ga", "Ga", "Ga", "Ga", "Ga", "Ti", "Ti", "Ti", "N", "N", "N", "N", "N", "Ga", "Ga", "Ga", "Ga", "Ga", "N", "N", "N", "N", "N", "Al", "Al", "Al", "Al", "Al", "N", "N", "N", "N", "N", "Ga", "Ga", "Ga", "Ga", "Ga", "N", "N", "N", "N", "N", "Al", "Al", "Al", "Al", "Al", "N", "N", "N", "N", "N", "Ga", "Ga", "Ga", "Ga", "Ga", "N", "N", "N", "N", "N", "Al", "Al", "Al", "Al", "Al", "N", "N", "N", "N", "N", "Ga", "Ga", "Ga", "Ga", "Ga", "N", "N", "N", "N", "N", "Al", "Al", "Al", "Al", "Al", "N", "N", "N", "N", "N", "Ga", "Ga", "Ga", "Ga", "Ga", "Ti", "Ti", "Ti", "Ga", "Ga", "Ga", "Ga", "Ga", "Ga", "Ga", "Ga", "Ga", "Ti", "Ti", "Ti", "Ga", "Ga", "Ga", "Ga", "Ga", "Ga", "Ga", "Ga", "Ga", "Ti", "Ti", "Ti", "Ga", "Ga", "Ga"], "cartesian_positions_angstrom": [[0.751, 5.804, -13.113], [-3.052, 6.604, -13.136], [-0.384, 2.099, -13.068], [-5.372, 5.251, -13.074], [1.935, 3.468, -13.063], [-1.606, 4.486, -12.937], [0.024, 0.025, -10.689], [1.611, 2.75, -10.659], [-1.563, 2.695, -10.682], [-3.173, 5.434, -10.671], [-0.041, 5.408, -10.602], [-1.605, 6.339, -9.908], [1.597, 0.943, -9.909], [-3.166, 3.603, -9.888], [3.193, 3.64, -9.881], [-0.032, 3.606, -9.872], [1.574, 0.917, -7.932], [3.157, 3.627, -7.92], [-1.58, 6.36, -7.908], [-0.0, 3.621, -7.886], [-3.144, 3.628, -7.889], [-0.005, 5.447, -7.288], [-3.148, 5.448, -7.288], [0.011, -0.001, -7.287], [-1.576, 2.719, -7.275], [1.579, 2.726, -7.283], [-3.146, 5.449, -5.371], [-1.572, 2.72, -5.364], [-0.002, 5.447, -5.369], [0.005, 0.001, -5.373], [1.578, 2.723, -5.371], [-4.717, 6.356, -4.822], [-3.147, 3.631, -4.825], [-1.574, 6.355, -4.825], [3.148, 3.629, -4.821], [0.001, 3.63, -4.825], [-4.718, 6.356, -2.846], [-3.145, 3.632, -2.846], [-1.573, 6.356, -2.846], [3.145, 3.632, -2.846], [0.0, 3.632, -2.846], [-3.145, 5.448, -2.178], [-1.573, 2.724, -2.178], [0.0, 5.448, -2.178], [0.0, 0.0, -2.178], [1.573, 2.724, -2.178], [-3.145, 5.448, -0.286], [-1.573, 2.724, -0.286], [0.0, 5.448, -0.286], [0.0, 0.0, -0.286], [1.573, 2.724, -0.286], [-4.718, 6.356, 0.286], [-3.145, 3.632, 0.286], [-1.573, 6.356, 0.286], [3.145, 3.632, 0.286], [0.0, 3.632, 0.286], [-4.718, 6.356, 2.252], [-3.145, 3.632, 2.252], [-1.573, 6.356, 2.252], [3.145, 3.632, 2.252], [0.0, 3.632, 2.252], [-3.145, 5.448, 2.919], [-1.573, 2.724, 2.919], [0.0, 5.448, 2.919], [0.0, 0.0, 2.919], [1.573, 2.724, 2.919], [-3.143, 5.449, 4.804], [-1.572, 2.723, 4.803], [0.001, 5.448, 4.803], [0.001, 0.001, 4.803], [1.574, 2.725, 4.804], [-4.718, 6.356, 5.394], [-3.146, 3.632, 5.391], [-1.572, 6.358, 5.396], [3.147, 3.631, 5.397], [-0.0, 3.631, 5.393], [0.001, 3.632, 7.338], [-3.146, 3.634, 7.336], [3.147, 3.633, 7.346], [-4.722, 6.356, 7.34], [-1.571, 6.358, 7.344], [-1.575, 2.729, 8.028], [1.573, 2.722, 8.029], [0.003, 5.446, 8.028], [-3.147, 5.452, 8.023], [4.717, 2.724, 8.047], [-1.577, 2.747, 9.897], [1.575, 2.72, 9.898], [0.013, 5.437, 9.897], [-3.153, 5.452, 9.888], [4.723, 2.724, 9.921], [0.008, 3.618, 10.502], [-3.153, 3.65, 10.499], [3.134, 3.648, 10.495], [-1.562, 6.34, 10.493], [1.575, 0.91, 10.514], [-3.317, 3.753, 12.466], [0.145, 3.516, 12.471], [-1.613, 6.094, 12.415], [3.204, 3.873, 12.416], [-4.707, 6.355, 12.487], [0.788, 4.998, 14.521], [-0.142, 1.461, 14.511], [-2.99, 5.819, 14.518], [-0.63, 7.233, 14.588], [2.216, 2.77, 14.588], [-1.572, 3.637, 14.643], [-2.353, 7.727, 16.694], [0.314, 3.213, 16.694], [-3.443, 4.075, 16.699], [2.66, 4.565, 16.692], [-1.077, 5.444, 16.694], [-4.712, 6.365, 16.7], [2.115, 2.745, 18.849], [-1.567, 3.646, 18.859], [-0.531, 7.268, 18.855], [-0.243, 1.381, 18.872], [0.793, 5.008, 18.89], [-2.887, 5.908, 18.89], [-4.713, 6.364, 21.026], [2.64, 4.573, 21.013], [-1.042, 5.468, 21.036], [0.274, 3.198, 21.022], [-3.408, 4.103, 21.04], [-2.349, 7.739, 21.02], [-0.24, 1.389, 23.164], [0.764, 5.002, 23.202], [-2.887, 5.915, 23.188], [2.125, 2.747, 23.145], [-1.575, 3.637, 23.223], [-0.534, 7.284, 23.253]]}, "structure_relaxed_in_r2scan": {"lattice_angstrom": [[4.718, 2.724, 0.0], [-6.291, 5.448, 0.0], [-0.69, 3.145, 38.344]], "species": ["Ga", "Ga", "Ga", "Ga", "Ga", "Ga", "Ga", "Ga", "Ti", "Ti", "Ti", "N", "N", "N", "N", "N", "Ga", "Ga", "Ga", "Ga", "Ga", "N", "N", "N", "N", "N", "Al", "Al", "Al", "Al", "Al", "N", "N", "N", "N", "N", "Ga", "Ga", "Ga", "Ga", "Ga", "N", "N", "N", "N", "N", "Al", "Al", "Al", "Al", "Al", "N", "N", "N", "N", "N", "Ga", "Ga", "Ga", "Ga", "Ga", "N", "N", "N", "N", "N", "Al", "Al", "Al", "Al", "Al", "N", "N", "N", "N", "N", "Ga", "Ga", "Ga", "Ga", "Ga", "N", "N", "N", "N", "N", "Al", "Al", "Al", "Al", "Al", "N", "N", "N", "N", "N", "Ga", "Ga", "Ga", "Ga", "Ga", "Ti", "Ti", "Ti", "Ga", "Ga", "Ga", "Ga", "Ga", "Ga", "Ga", "Ga", "Ga", "Ti", "Ti", "Ti", "Ga", "Ga", "Ga", "Ga", "Ga", "Ga", "Ga", "Ga", "Ga", "Ti", "Ti", "Ti", "Ga", "Ga", "Ga"], "cartesian_positions_angstrom": [[0.799, 6.022, -13.04], [-3.014, 6.787, -13.07], [-0.343, 2.276, -13.065], [-5.37, 5.432, -13.081], [1.977, 3.693, -13.002], [-1.553, 4.652, -12.915], [0.021, -0.0, -10.711], [1.615, 2.755, -10.671], [-1.602, 2.68, -10.73], [-3.204, 5.415, -10.724], [-0.07, 5.372, -10.622], [-1.612, 6.313, -9.901], [1.598, 0.935, -9.894], [-3.185, 3.582, -9.9], [3.203, 3.638, -9.868], [-0.051, 3.577, -9.872], [1.579, 0.91, -7.952], [3.164, 3.622, -7.938], [-1.583, 6.349, -7.938], [-0.006, 3.609, -7.917], [-3.146, 3.617, -7.928], [-0.006, 5.436, -7.283], [-3.148, 5.434, -7.278], [0.015, -0.012, -7.279], [-1.579, 2.712, -7.264], [1.58, 2.72, -7.279], [-3.147, 5.441, -5.382], [-1.575, 2.716, -5.374], [-0.002, 5.441, -5.382], [0.005, -0.007, -5.383], [1.576, 2.718, -5.382], [-4.717, 6.352, -4.808], [-3.148, 3.626, -4.808], [-1.574, 6.35, -4.81], [3.149, 3.624, -4.808], [0.001, 3.626, -4.81], [-4.718, 6.356, -2.846], [-3.145, 3.632, -2.846], [-1.573, 6.356, -2.846], [3.145, 3.632, -2.846], [0.0, 3.632, -2.846], [-3.145, 5.448, -2.178], [-1.573, 2.724, -2.178], [0.0, 5.448, -2.178], [0.0, 0.0, -2.178], [1.573, 2.724, -2.178], [-3.145, 5.448, -0.286], [-1.573, 2.724, -0.286], [0.0, 5.448, -0.286], [0.0, 0.0, -0.286], [1.573, 2.724, -0.286], [-4.718, 6.356, 0.286], [-3.145, 3.632, 0.286], [-1.573, 6.356, 0.286], [3.145, 3.632, 0.286], [0.0, 3.632, 0.286], [-4.718, 6.356, 2.252], [-3.145, 3.632, 2.252], [-1.573, 6.356, 2.252], [3.145, 3.632, 2.252], [0.0, 3.632, 2.252], [-3.145, 5.448, 2.919], [-1.573, 2.724, 2.919], [0.0, 5.448, 2.919], [0.0, 0.0, 2.919], [1.573, 2.724, 2.919], [-3.142, 5.449, 4.812], [-1.569, 2.723, 4.812], [0.003, 5.448, 4.811], [0.003, -0.0, 4.81], [1.577, 2.724, 4.813], [-4.717, 6.355, 5.389], [-3.142, 3.632, 5.385], [-1.569, 6.357, 5.39], [3.151, 3.632, 5.392], [0.004, 3.632, 5.386], [0.01, 3.63, 7.344], [-3.14, 3.634, 7.343], [3.157, 3.631, 7.354], [-4.716, 6.353, 7.35], [-1.564, 6.358, 7.35], [-1.568, 2.729, 8.008], [1.584, 2.721, 8.008], [0.01, 5.445, 8.008], [-3.139, 5.452, 8.006], [4.724, 2.72, 8.038], [-1.567, 2.747, 9.898], [1.585, 2.718, 9.898], [0.023, 5.435, 9.9], [-3.142, 5.453, 9.895], [4.732, 2.72, 9.941], [0.021, 3.615, 10.463], [-3.147, 3.653, 10.465], [3.144, 3.653, 10.47], [-1.55, 6.329, 10.481], [1.587, 0.91, 10.484], [-3.369, 3.769, 12.438], [0.224, 3.491, 12.441], [-1.581, 5.991, 12.418], [3.193, 3.925, 12.405], [-4.693, 6.397, 12.472], [0.756, 5.015, 14.476], [-0.161, 1.472, 14.501], [-3.003, 5.828, 14.498], [-0.653, 7.264, 14.451], [2.2, 2.778, 14.476], [-1.591, 3.639, 14.395], [-2.372, 7.737, 16.678], [0.268, 3.223, 16.676], [-3.449, 4.079, 16.671], [2.638, 4.577, 16.677], [-1.097, 5.45, 16.671], [-4.732, 6.373, 16.694], [2.093, 2.742, 18.834], [-1.585, 3.648, 18.832], [-0.537, 7.281, 18.841], [-0.266, 1.383, 18.846], [0.773, 5.011, 18.837], [-2.895, 5.914, 18.85], [-4.722, 6.366, 21.011], [2.612, 4.567, 20.989], [-1.055, 5.469, 21.015], [0.259, 3.198, 20.996], [-3.424, 4.099, 21.005], [-2.358, 7.742, 21.017], [-0.27, 1.377, 23.159], [0.741, 5.006, 23.2], [-2.897, 5.924, 23.182], [2.093, 2.745, 23.156], [-1.609, 3.632, 23.184], [-0.546, 7.291, 23.263]]}}], "notes_on_the_results": {"notes": ["the search could add or remove atoms at the chemical potentials given, as if from a reservoir, and the interface energy includes what that gained; had the two crystals been their only source, with pure elements left over or the alloy's proportions shifted, the same cells would give 0.93 J/m², or less if those elements reacted in turn"]}, "run_times": ["structure search with the learned potential PET-MAD (131 atoms): 844 s on 16 vCPUs (AMD EPYC).", "r²SCAN relaxation in our DFT code (131 atoms): 335 s on 16 vCPUs (AMD EPYC).", "r²SCAN single point in our DFT code (131 atoms): 640 s on 16 vCPUs (AMD EPYC)."]}